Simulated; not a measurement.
{"formula": "CdF2", "space_group": "Fm-3m", "property": "the electronic permittivity and Born charges in a chosen functional, on the same structure", "method": {"name": "the electrons' response, starting from the crystal as relaxed in r²SCAN", "program": "our DFT code", "settings": {"functional": "hse06"}, "run_in": "HSE06", "as_run": ["Our DFT code calculated the response to a field by perturbation theory in HSE06, on the structure from r²SCAN."], "by_quantity": ["birefringence: HSE06, on the structure from r²SCAN, of the electrons alone, at long wavelengths; in size", "electronic permittivity: HSE06, on the structure from r²SCAN", "refractive index: HSE06, on the structure from r²SCAN, of the electrons alone, at long wavelengths"], "in_general": "Perturbation theory in the chosen functional, with no U, gives the electrons' response to a uniform field, with local fields and exchange and correlation. The structure and magnetic order stay the ground state's, so a difference between functionals is the electrons' alone. Against about 20 crystals' measurements, the mean permittivity in PBEsol was typically 10% high, in r²SCAN 4% high and in HSE06 2% off, more at narrow gaps. Our DFT code, or in a repeat VASP, gives the permittivity and the Born charges, and our own scripts impose the crystal's symmetry and the charges' sum rule, and take square roots for the indices."}, "notes": ["Our DFT code calculated the response to a field by perturbation theory in HSE06, on the structure from r²SCAN."], "values": {"electronic_permittivity_in_HSE06": 2.51, "refractive_index_in_HSE06": 1.585, "birefringence_in_HSE06": 0}, "structure": {"cell": {"a": 5.388}, "sites": [["Cd", "4a", 0, 0, 0], ["F", "8c", 0.25, 0.25, 0.25]], "relaxed_in": "r²SCAN", "starting_structure": "a measured one from the Crystallography Open Database"}, "notes_on_the_results": {"notes": ["Electronic permittivity ε∞, with the ions held: 2.51. Well below the gap and above the vibrations, the mean gives a refractive index of 1.585.", "Born charges in e, as means over directions: Cd +2.46, F −1.23."]}, "run_times": {"this_calculation": ["Our DFT code, HSE06 single point (3 atoms, 4×4×4 k-mesh): 6 s on 16 vCPUs (Intel Xeon).", "Our DFT code, HSE06 DFPT permittivity and Born charges with their ground state (3 atoms, 4×4×4 k-mesh, 4×4×4 k-mesh for the field's response in a reduced basis, 4×4×4 k-mesh for the exact exchange in that response): 29 s on 16 vCPUs (Intel Xeon).", "Together these used 9.3 vCPU-minutes."]}}